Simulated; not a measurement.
{"formula": "K2Co(HPO3)2·2H2O", "space_group": "C2/m", "property": "band gap", "method": {"name": "HSE06, without phonons or spin–orbit coupling", "program": "dft", "known_error": "In our tests on 44 magnetic insulators of 3d metals, HSE06 missed the measured gap, mostly an edge of absorption, by 0.7 eV on average, and was usually too wide."}, "notes": ["Whether the gap is direct is judged in the zone of the magnetic cell, which is twice as large as the crystal's primitive cell and folds its bands.", "Excitations within a partly filled d shell can absorb light far below this gap.", "The remaining notes are on the crystal's structure and ground state.", "r²SCAN+U can choose the wrong magnetic order, or give one to a crystal that really has none."], "caution": "The crystal's structure or ground state is in some doubt; see the notes after the results.", "structure": {"cell": {"a": 12.585, "b": 5.318, "c": 7.32, "beta": 115.88}, "sites": [["K", "4i", 0.3373, 0, 0.2134], ["Co", "2a", 0, 0, 0], ["H", "4i", 0.2301, 0, 0.6134], ["H", "8j", 0.0316, 0.1485, 0.3513], ["P", "4i", 0.3505, 0, 0.757], ["O", "4i", 0.0151, 0, 0.7157], ["O", "4i", 0.4223, 0, 0.6343], ["O", "8j", 0.1349, 0.2636, 0.1159]], "relaxed_in": "r²SCAN+U (U = 2.3 eV on Co)", "starting_structure": "a measured one from the Crystallography Open Database"}, "values": {"band_gap_eV": 5.01, "gap_type": "direct", "least_direct_gap_eV": 5.01, "sizes_of_the_largest_moments_within_atomic_spheres_μB": {"Co": 2.65}}, "ground_state": {"method": "r²SCAN+U", "program": "dft", "energy_above_hull_meV_per_atom": 45, "band_gap_eV": 3.81, "magnetic_order": "antiferromagnetic"}, "notes_on_the_results": {"notes": ["The remaining notes are on the crystal's structure and ground state.", "The lowest calculated mixture of competing phases rests on the fitted energy of Co, with which that metal's compounds are usually off by 0.1 eV for each of its atoms, and seldom by over 0.3. Alloys and other metal-rich compounds of Co are left out in r²SCAN+U, and one of them might lower the mixture."]}, "run_times": {"this_property": ["HSE06 single point with band energies (38 atoms, 12 k-points, bands at 8 k-points, spin-polarised): 79 s on 16 vCPUs (AMD EPYC)."]}}